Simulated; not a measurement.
{"material": "amorphous InGaZnO₄", "defect": "As in place of Ga", "method": "These results are calculated by density functional theory, in the hybrid HSE06 unless a key names another functional. The film is modelled by 6 periodic cells, with no surface, which were chosen from 8 for a low energy and a wide gap. First the learned potential PET-MAD-S 1.6 quenched them from the melt at about 60 K/ps, with springs to keep hot anions from pairing. r²SCAN then aged each by keeping whichever of over 100 local disturbances lowered it, and r²SCAN+rVV10 relaxed it to zero stress. Plain r²SCAN then relaxed its atoms once more. Each site is a random Ga atom of a cell. The film only relaxes about the defect, and isn't melted or annealed with it, so an impurity that was there during growth may be bonded otherwise. Our plane-wave PAW DFT code relaxed each charge at fixed volume and spin, first in r²SCAN (500 eV) from distorted starts and from the neighbouring charges' structures, and then in HSE06 (450 eV) from the best of those, at the k-point (¼, ¼, ¼), with Γ too for the band edges. Spin–orbit coupling and zero-point motion are left out. Charged cells have Kumagai and Oba's correction, and vertical levels that of Gake et al., both in our own code, with the film's dielectric constants from perturbation theory in r²SCAN, at Γ in one to three of its cells.", "known_error": "In our tests, mostly on vacancies, H and main-group guests in oxides and nitrides, a site's thermodynamic level in HSE06 moved by 0.05 eV in VASP at the same structures (root mean square), by 0.2 in a cell four times as large, and by 0.2 with 60% more starts, which moved a mean of six sites by 0.1. Most hardly moved, and a few by 1 eV or more. Those starts moved HSE06's vertical levels by 0.4 eV, and formation energies in both HSE06 and r²SCAN by 0.2, apart from two sites in Si₃N₄. Where we compared them, HSE06's gaps of such cells lay from about 1.5 eV under measured ones (SiO₂ and AlN) to about 1 over (Nb₂O₅), so whether a level near an edge is in a real film's gap isn't settled.", "check_against_measurements": "In HSE06, eleven vertical levels in amorphous oxides were 0.9 eV from measured absorption, photoemission and detrapping energies (root mean square), which misses our bar of 0.6, though an absorption also has the attraction that these leave out. The error in a change was 1.2 eV, against 2.1 for predicting none. HSE06's thermodynamic levels in two silicate glasses failed against redox potentials in melts: under 80% of pairs were in order, and changes were worse than predicting none. A melt compensates each charge and these cells don't, and the errors follow the defect's charge, by about 1 eV for each unit.", "definitions": "A level is the Fermi level at which two relaxed charges are equal in energy, whatever barrier lies between them. A vertical level keeps the atoms of its first charge, and has no attraction between electron and hole. Each method's edges are its own highest filled and lowest empty levels of the same cell with nothing added. They can be tail states, and they and the film's own traps can lie on the miscoordinated atoms that a fast quench leaves. U is the level at which a charge gains an electron less that at which it loses one. It is given only at sites where every carrier is on or beside the defect, and the spin on the As changes in both steps with no bond between anions made or broken, so its mean needn't be the difference of the mean levels. A carrier counts as spread if under about half of it lies in a sphere of 15 atoms' volume. So small a cell can't hold a shallow, hydrogen-like state. A state with no unpaired electron is spin-restricted. Each method has its own state of each charge, which is the lowest that it found, except that one with a spread carrier has to be 0.7 eV lower to count, and one with a carrier trapped elsewhere 0.5 eV. Charges that weren't tried can be lower, as the film itself can trap further carriers. A bond is any contact within 0.45 Å of the covalent radii's sum that no third atom bridges at over 80°. Formation energies have the Fermi level at the method's own valence edge, and exchange atoms with black As and α-Ga. They leave out what the glass itself gained, where undoing the defect shows a gain. If the As held all the change, its formal valence would be the charge plus 3. An atom's spin or share is that in its Voronoi cell.", "charges_tried": ["+2", "+1", "0", "−1"], "site": "1 of 6", "place_angstrom": [3.92, 10.62, 8.98], "bonds_of_the_Ga_that_was_there_in_r2scan": "O at 1.80, O at 1.86, O at 1.88, O at 1.90 Å", "the_host_cells_atoms_by_number_of_bonds_in_r2scan": {"Ga": {"4": 6, "5": 8, "6": 1}, "In": {"5": 6, "6": 9}, "O": {"2": 1, "3": 20, "4": 38, "5": 1}, "Zn": {"4": 11, "5": 3, "6": 1}}, "structure_before_relaxing_made_from_the_r2scan_host": {"lattice_angstrom": [[10.942, -0.154, -0.306], [-0.154, 10.827, 0.158], [-0.302, 0.157, 10.75]], "positions_angstrom": {"Ga1": [4.67, 2.75, 1.48], "Ga2": [8.18, 0.43, 5.32], "Ga3": [5.01, 9.77, 6.33], "Ga4": [0.41, 10.18, 9.8], "Ga5": [4.98, 7.7, 8.51], "Ga6": [7.88, 6.59, 10.1], "Ga7": [2.89, 10.76, 1.01], "Ga8": [5.82, 5.01, 3.67], "Ga9": [0.45, 5.38, 10.34], "Ga10": [8.26, 3.6, 6.56], "Ga11": [8.92, 6.56, 2.73], "Ga12": [6.26, 7.88, 3.9], "Ga13": [7.44, 6.81, 6.64], "Ga14": [8.37, 9.06, 1.46], "In15": [-0.2, 1.94, 5.29], "In16": [5.55, 2.37, 5.08], "In17": [5.66, 10.84, 2.97], "In18": [5.35, 5.43, 0.11], "In19": [1.69, 7.91, 7.05], "In20": [1.86, 0.28, 6.72], "In21": [2.35, 1.67, 3.27], "In22": [3.07, 6.03, 2.58], "In23": [0.12, 4.09, 2.6], "In24": [2.75, 7.51, -0.29], "In25": [2.45, 4.02, 5.53], "In26": [0.57, 8.9, 2.4], "In27": [7.82, 9.44, 8.82], "In28": [8.68, 3.73, 10.2], "In29": [10.15, 1.23, 0.97], "O30": [9.84, 9.07, 9.24], "O31": [10.08, 5.34, 3.38], "O32": [4.79, 6.64, 4.02], "O33": [7.09, 9.92, 10.76], "O34": [3.82, 6.34, 9.24], "O35": [3.52, 3.52, 7.54], "O36": [9.29, 3.31, 8.1], "O37": [1.39, 9.42, 11.23], "O38": [9.79, 8.13, 3.26], "O39": [4.58, 4.26, 5.17], "O40": [9.6, 5.67, 9.81], "O41": [1.33, 4.12, 9.21], "O42": [6.87, 3.57, 4.03], "O43": [8.33, 0.29, 7.45], "O44": [0.33, 1.56, 7.42], "O45": [2.93, 1.9, 1.26], "O46": [1.66, 6.07, 0.93], "O47": [4.3, 7.04, 1.15], "O48": [4.81, 9.42, 4.46], "O49": [6.53, 3.07, 7.01], "O50": [3.78, 11.0, 7.17], "O51": [2.11, 4.25, 3.4], "O52": [8.77, 2.26, 5.42], "O53": [2.21, -0.34, 2.62], "O54": [9.93, 10.03, 1.48], "O55": [2.04, 1.89, 5.3], "O56": [8.43, 5.36, 6.09], "O57": [6.29, 0.52, 5.81], "O58": [7.02, 4.96, 10.36], "O59": [2.82, 0.84, 9.75], "O60": [5.72, 6.28, 7.21], "O61": [6.14, 7.41, 10.08], "O62": [4.22, 3.69, 10.53], "O63": [6.76, 8.94, 2.45], "O64": [2.45, 5.96, 6.43], "O65": [1.06, 6.87, 9.0], "O66": [7.18, 8.17, 5.47], "O67": [4.83, 4.52, 2.15], "O68": [5.95, 9.24, 7.88], "O69": [6.26, 1.79, 1.43], "O70": [7.18, 6.3, 3.23], "O71": [4.48, 1.68, 3.42], "O72": [1.47, 9.47, 5.53], "O73": [0.13, 1.08, 10.25], "O74": [8.47, 7.42, 11.72], "O75": [7.66, 0.65, 3.5], "O76": [-0.36, 7.47, 6.56], "O77": [9.75, 10.63, 5.23], "O78": [3.97, 8.96, 9.68], "O79": [1.44, 9.65, 8.36], "O80": [11.18, 1.84, 2.84], "O81": [5.44, 1.08, 9.13], "O82": [4.58, 10.18, 1.33], "O83": [0.31, 4.06, 5.92], "O84": [2.0, 7.68, 3.3], "O85": [8.15, 7.33, 8.29], "O86": [9.11, 3.06, 1.6], "O87": [3.84, 8.24, 6.88], "O88": [8.72, 1.49, -0.64], "O89": [0.32, 3.55, 0.58], "Zn90": [0.23, 3.51, 7.78], "Zn91": [1.79, 2.4, -0.31], "Zn92": [9.68, 1.3, 8.42], "Zn93": [5.19, 4.44, 7.19], "Zn94": [7.72, 2.47, 2.73], "Zn95": [6.65, 0.99, 10.67], "Zn96": [2.66, 5.19, 8.29], "Zn97": [6.65, 1.21, 7.69], "Zn98": [10.31, 8.85, 5.02], "Zn99": [5.57, 8.6, 0.63], "Zn100": [10.29, 5.62, 5.32], "Zn101": [4.0, 2.49, 9.1], "Zn102": [2.89, 9.17, 4.14], "Zn103": [4.2, 6.64, 5.83], "Zn104": [10.15, 7.34, 8.29], "As105": [3.92, 10.62, 8.98]}}, "gap_in_hse06_ev": 2.77, "gap_in_r2scan_ev": 1.57, "levels": [{"charges": "+2/+1", "above_valence_edge_in_hse06_ev": 3.12, "below_conduction_edge_in_hse06_ev": -0.35, "above_valence_edge_in_r2scan_ev": 2.06, "notes_on_hse06": ["Here it lies above the conduction edge, so charge +1 is at best metastable."]}, {"charges": "+1/0", "above_valence_edge_in_hse06_ev": 1.98, "below_conduction_edge_in_hse06_ev": 0.78, "above_valence_edge_in_r2scan_ev": 1.08}, {"charges": "0/−1", "above_valence_edge_in_hse06_ev": 4.18, "below_conduction_edge_in_hse06_ev": -1.41, "above_valence_edge_in_r2scan_ev": 3.11, "notes_on_hse06": ["Here it lies above the conduction edge, so charge −1 is at best metastable."]}, {"charges": "+2/0", "above_valence_edge_in_hse06_ev": 2.55, "below_conduction_edge_in_hse06_ev": 0.22, "above_valence_edge_in_r2scan_ev": 1.57}], "vertical_levels": [{"from_charge": "+1", "to_charge": "+2", "above_valence_edge_in_hse06_ev": 1.18, "below_conduction_edge_in_hse06_ev": 1.59}, {"from_charge": "0", "to_charge": "+1", "above_valence_edge_in_hse06_ev": 0.34, "below_conduction_edge_in_hse06_ev": 2.43}, {"from_charge": "−1", "to_charge": "0", "above_valence_edge_in_hse06_ev": 1.97, "below_conduction_edge_in_hse06_ev": 0.8}], "u_by_charge_in_hse06_ev": {"+1": -1.13, "0": 2.2}, "states_in_hse06": [{"charge": "+2", "unpaired_electrons": 0, "lowest_of_the_charges_tried_at_fermi_levels": "below 2.55 eV", "formation_energy_in_r2scan_ev": -0.33, "correction_included_in_hse06_ev": 0.62, "bonds_of_the_added_As": "O at 1.70, O at 1.71, O at 1.76, O at 1.77, O at 2.03 Å", "other_minima": [{"uncorrected_energy_over_this_in_hse06_ev": 0.22, "unpaired_electrons": 0}], "unpaired_electrons_tried_in_either_method": [0], "starts": {"HSE06": 2, "r²SCAN": 8}, "largest_force_ev_per_angstrom": 0.014, "relaxed_positions_of_atoms_that_moved_over_0.15_angstrom": {"Ga3": [5.27, 9.56, 6.24], "O50": [3.81, 10.9, 7.27], "O59": [3.13, 0.64, 9.59], "O66": [6.77, 8.25, 5.68], "O68": [5.79, 9.5, 8.13], "O70": [7.17, 6.34, 3.45], "Zn91": [1.72, 2.53, -0.2], "Zn99": [5.64, 8.53, 0.75], "As105": [4.22, 10.54, 8.9]}}, {"charge": "+1", "unpaired_electrons": 1, "carriers": "on or beside the defect", "formation_energy_in_r2scan_ev": 1.73, "correction_included_in_hse06_ev": 0.18, "bonds_of_the_added_As": "O at 1.75, O at 1.78, O at 1.78, O at 1.98 Å", "atoms_with_most_spin": [{"atom": "As105", "spin": 0.34}, {"atom": "O81", "spin": 0.22, "from_the_added_atom_angstrom": 2.0, "bonds": "Zn at 1.89, As at 1.98, Zn at 1.99, Zn at 1.99 Å"}, {"atom": "O78", "spin": 0.15, "from_the_added_atom_angstrom": 1.8, "bonds": "As at 1.78, Ga at 2.01, In at 2.12 Å"}], "unpaired_electrons_tried_in_either_method": [1], "starts": {"HSE06": 1, "r²SCAN": 16}, "largest_force_ev_per_angstrom": 0.01, "relaxed_positions_of_atoms_that_moved_over_0.15_angstrom": {"Ga3": [5.27, 9.56, 6.26], "O50": [3.85, 10.88, 7.4], "O59": [3.06, 0.67, 9.66], "O66": [6.84, 8.23, 5.61], "O78": [3.77, 8.91, 9.51], "O79": [1.26, 9.63, 8.31], "O81": [5.55, 1.34, 9.08], "As105": [4.23, 10.58, 9.09]}}, {"charge": "0", "unpaired_electrons": 0, "carriers": "on or beside the defect", "lowest_of_the_charges_tried_at_fermi_levels": "above 2.55 eV", "formation_energy_in_r2scan_ev": 2.81, "bonds_of_the_added_As": "O at 1.74, O at 1.76, O at 1.90, In at 2.86 Å", "other_minima": [{"uncorrected_energy_over_this_in_hse06_ev": 0.1, "unpaired_electrons": 0}], "unpaired_electrons_tried_in_either_method": [0, 2], "starts": {"HSE06": 2, "r²SCAN": 29}, "largest_force_ev_per_angstrom": 0.029, "relaxed_positions_of_atoms_that_moved_over_0.15_angstrom": {"Ga2": [8.23, 0.53, 4.97], "In16": [5.27, 2.2, 5.18], "In19": [1.61, 8.03, 6.97], "In20": [2.1, 0.37, 6.67], "O38": [9.64, 8.13, 3.17], "O42": [6.7, 3.39, 4.09], "O43": [8.39, 0.29, 7.64], "O48": [4.97, 9.33, 4.43], "O50": [3.98, 11.46, 6.3], "O57": [6.54, 0.46, 5.64], "O59": [3.0, 0.76, 9.87], "O66": [7.51, 8.04, 5.34], "O72": [1.67, 9.58, 5.54], "O75": [7.81, 0.63, 3.17], "O78": [4.05, 9.11, 9.77], "Zn91": [1.72, 2.5, -0.22], "Zn94": [7.61, 2.57, 2.65], "Zn98": [9.57, 8.67, 5.07]}}, {"charge": "−1", "unpaired_electrons": 1, "carriers": "on or beside the defect", "formation_energy_in_r2scan_ev": 5.92, "correction_included_in_hse06_ev": 0.05, "bonds_of_the_added_As": "O at 1.85, O at 1.91, O at 1.95, Ga at 2.52 Å", "atoms_with_most_spin": [{"atom": "As105", "spin": 0.44}, {"atom": "O59", "spin": 0.12, "from_the_added_atom_angstrom": 2.0, "bonds": "Zn at 1.90, As at 1.95, In at 2.16, Zn at 2.16 Å"}, {"atom": "O78", "spin": 0.11, "from_the_added_atom_angstrom": 1.9, "bonds": "As at 1.91, Ga at 1.98, Zn at 2.10, In at 2.19 Å"}], "other_minima": [{"uncorrected_energy_over_this_in_hse06_ev": -0.57, "unpaired_electrons": 1, "carriers": "some spread over the cell"}], "unpaired_electrons_tried_in_either_method": [1], "starts": {"HSE06": 2, "r²SCAN": 41}, "largest_force_ev_per_angstrom": 0.033, "relaxed_positions_of_atoms_that_moved_over_0.15_angstrom": {"Ga2": [8.35, 0.65, 4.64], "Ga7": [2.94, 10.62, 1.22], "Ga10": [8.23, 3.44, 6.55], "In15": [-0.05, 1.86, 5.39], "In16": [5.34, 2.21, 5.11], "In17": [5.83, 10.86, 3.02], "In19": [1.61, 8.2, 7.0], "In20": [2.23, 0.59, 6.97], "In25": [2.43, 4.19, 5.5], "In29": [9.89, 1.15, 1.31], "O35": [3.52, 3.93, 7.43], "O38": [9.64, 8.13, 3.17], "O42": [6.76, 3.42, 4.03], "O43": [8.06, 0.42, 7.75], "O45": [2.92, 1.78, 1.15], "O48": [4.9, 9.2, 4.54], "O50": [4.39, 11.51, 6.7], "O52": [8.9, 2.31, 5.27], "O54": [10.04, 9.94, 1.37], "O55": [2.12, 2.02, 5.32], "O57": [6.57, 0.43, 4.9], "O59": [2.64, 1.57, 8.85], "O60": [5.72, 6.37, 7.08], "O63": [6.88, 8.95, 2.57], "O64": [2.36, 6.21, 6.29], "O65": [1.15, 7.01, 8.93], "O66": [7.55, 7.99, 5.33], "O68": [6.09, 9.18, 7.7], "O72": [1.87, 9.84, 5.73], "O75": [8.24, 0.76, 2.76], "O78": [4.13, 9.05, 9.78], "O79": [1.52, 9.82, 8.51], "O81": [5.22, 1.04, 9.36], "O82": [4.56, 9.96, 1.7], "O86": [9.13, 3.33, 1.62], "O87": [3.81, 8.39, 7.02], "O88": [8.74, 1.55, -0.41], "Zn93": [5.27, 4.52, 6.95], "Zn94": [7.61, 2.71, 2.53], "Zn96": [2.52, 5.49, 8.19], "Zn97": [6.29, 1.08, 7.68], "Zn98": [9.5, 8.67, 5.08], "Zn101": [4.0, 2.89, 8.94], "Zn103": [4.12, 6.86, 5.82], "As105": [3.52, 10.86, 9.61]}}]}